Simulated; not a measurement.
{"step": "cyclo[C(CHCH)CHCHCHCH]* + O* → cyclo[C(CHCH)CCHCHCH]* + OH*", "face": "Ir(211)", "about": "Part of a network of reactions for the thermal atomic layer deposition of Ir on itself. The slab was cut from the crystal at rev-vdW-DF2's lattice (a = 3.859 Å), and is 8.5 Å thick, with its lowest 50% of atoms held. It has (111) terraces three atoms wide, between (100) steps. In rev-vdW-DF2's tests of this slab with Cl, CO and an adatom, a finer k-mesh than the energies' moved an energy of adsorption by up to 0.008 eV (0.4%), a wider cell (where the site was the same) by 0.009 eV (0.5%), and more held layers by 0.02 eV (1.2%), where the percentages are of those energies' mean size.", "method": "Plane-wave PAW DFT in our DFT code. rev-vdW-DF2 made the structures and vibrations, from starts that learned potentials proposed, and r²SCAN+rVV10, optB88-vdW and RPBE are single points on those structures. optB88-vdW is close kin to rev-vdW-DF2, so their agreement shows little, and RPBE has no dispersion, so it binds large fragments too weakly. A star marks what is adsorbed. Each fragment is alone in its cell on a clean face, where a film that grows is crowded and rough. Energies are electronic, with no zero-point energy unless they say so. The slab is Ir72, with its lowest 36 atoms held, in a cell of 1.09 nm² by 25 Å, with a dipole correction. Its k-mesh is 2×2 shifted for structures and 3×3 shifted for energies, which are extrapolated from a Gaussian smearing of 0.2 eV. Each energy had a search for lower electronic states. rev-vdW-DF2's also tested for a magnet, and the other methods have spin only where it found one. Wavenumbers are with the slab held still, so by the reduced mass the stretch of a bond to one of its atoms is too low, by up to about half where that atom is much the lighter. Reactants and products are each at their lowest found, and apart, from runs that aren't among those timed here. Atoms count as bonded within 1.22 times the sum of their covalent radii plus 0.1 Å, and hollows of different stacking aren't told apart.", "search": "The learned potential PET-MAD began 18 scans and 40 guesses with the bonds half made, and refined the lowest, which it also tried at 24 other places. Another learned potential climbed from 32 copies of the lowest tops. DFT tried 3 of the lowest paths, and a lower one may exist. Moves between sites and conformers are taken to be faster than the step. One calculator jumped between all these structures, which is the likely cause of any warning on its trajectory's energy.", "known_errors": ["Against 15 barriers of small molecules on Ru, Rh, Ir and NiAl, derived from measurements (three are those of functionals that match molecular beams, one of them RPBE), the mean absolute error was 0.41 eV (46% of the mean size) in rev-vdW-DF2, 0.50 (55%) in r²SCAN+rVV10, 0.35 (39%) in optB88-vdW and 0.16 (18%) in RPBE. On average rev-vdW-DF2 put the 7 from the gas 0.56 eV (77%) too low, the 5 splittings on the surface 0.29 eV (31%) too low and the 3 recombinations 0.28 eV (22%) too high. In rev-vdW-DF2, 29 differences between them of over 0.2 eV (0.87 on average) were 58% off, and 86% had the right sign. So rev-vdW-DF2 missed our pass mark (0.2 eV and 25%, with differences under 50% off and 85% right in sign). RPBE met it. Trends between faces are barely tested. No measured case had a halogen, a precursor or a large ligand, or was on Mo or a silicide.", "A random 162 steps were searched again on PET-MAD alone, about three times as hard and from another seed. In rev-vdW-DF2 its top was over 0.1 eV lower (about 14% of a typical barrier) in 24, and that much higher in 11. Only 10 of the lower ones were converged saddles that lead to the products, and those were at most 0.5 eV lower.", "As a test of the program alone, VASP made r²SCAN+rVV10 single points on the same structures for 1099 steps of smaller fragments without spin. Its barriers differed from our DFT code's by a mean 0.004 eV (0.6% of their mean size), and by at most 0.03."], "outcome": "The top is a saddle that was converged on DFT's forces, with a negative curvature along its mode. DFT relaxations from its two sides gave the structures before and after it. Those could stop at 0.05 eV/Å, so either may be a shelf and no true minimum.", "top_above_the_reactants_eV": {"rev-vdW-DF2": 1.92, "r²SCAN+rVV10": 2.02, "optB88-vdW": 1.92, "RPBE": 2.07, "range": "0.15 eV, 8% of their mean size (0.10 eV without RPBE)"}, "reaction_energy_eV": {"rev-vdW-DF2": 0.02, "r²SCAN+rVV10": -0.14, "optB88-vdW": 0.16, "RPBE": 0.42, "range": "0.56 eV, 303% of their mean size (0.30 eV without RPBE)", "signs": "differ"}, "rates": {"about": "By transition-state theory, at kT/h over the highest in free energy of the top and the two sides, with no tunnelling, diffusion or count of equivalent paths. Where two fragments meet, a constant is per site, and is to be multiplied by both coverages. The adsorbate's atoms vibrate harmonically on a rigid slab, with imaginary modes and those under 50 cm⁻¹ raised to that, which understates the entropy of what is loosely bound.", "°C": [200, 300, 400], "forward": {"rev-vdW-DF2_zero_point_change_to_the_top_eV": -0.17, "rev-vdW-DF2_prefactor_over_the_top_at_300_°C_per_s": "1.1e+13", "log10_rate_constant_per_s": {"rev-vdW-DF2": [-5.7, -2.4, -0.1], "r²SCAN+rVV10": [-6.8, -3.3, -0.8], "optB88-vdW": [-5.7, -2.3, 0.0], "RPBE": [-7.3, -3.7, -1.2], "range": [1.6, 1.4, 1.2], "range_without_RPBE": [1.1, 1.0, 0.8]}}, "backward": {"rev-vdW-DF2_zero_point_change_to_the_top_eV": -0.13, "rev-vdW-DF2_prefactor_over_the_top_at_300_°C_per_s": "7.2e+12", "log10_rate_constant_per_s": {"rev-vdW-DF2": [-6.1, -2.8, -0.4], "r²SCAN+rVV10": [-8.8, -5.0, -2.3], "optB88-vdW": [-4.5, -1.5, 0.7], "RPBE": [-3.3, -0.5, 1.5], "range": [5.5, 4.5, 3.8], "range_without_RPBE": [4.3, 3.5, 3.0]}}}, "in_rev-vdW-DF2": {"apart": {"cyclo[C(CHCH)CHCHCHCH]*": "C to 2 Ir; C to 1 Ir (×6)", "O*": "O to 2 Ir", "cyclo[C(CHCH)CCHCHCH]*": "C to 2 Ir (×2); C to 1 Ir (×5)", "OH*": "O to 2 Ir"}, "along_the_path": {"before": {"eV_against_the_top_on_the_structures_mesh": -1.94, "parting_C6–H7_Å": 1.1, "forming_H7–O14_Å": 3.27, "bonded": "C to 2 Ir; C to 1 Ir (×6); O to 2 Ir"}, "top": {"eV_against_the_top_on_the_structures_mesh": 0.0, "parting_C6–H7_Å": 1.71, "forming_H7–O14_Å": 1.12, "bonded": "C to 2 Ir; C to 1 Ir (×4); O to 2 Ir"}, "after": {"eV_against_the_top_on_the_structures_mesh": -0.98, "parting_C6–H7_Å": 3.45, "forming_H7–O14_Å": 0.98, "bonded": "C to 2 Ir; C to 1 Ir (×6); O to 2 Ir"}}, "at_the_top": {"bonds_to_the_slab_Å": {"C1–Ir(s)": [2.04, 2.31], "C3–Ir(s)": [2.18], "C6–Ir(s)": [2.13], "C10–Ir(s)": [2.23], "C12–Ir(s)": [2.15], "O14–Ir(s)": [2.06, 2.07]}, "own_bonds_Å": {"C1–C3": 1.44, "C3–C5": 1.45, "C5–C6": 1.47, "C6–C8": 1.46, "C8–C10": 1.44, "C5–C12": 1.46, "C10–C12": 1.49}, "bader_charge_e": -1.05, "bader_charges_e": {"C1": -0.25, "C3": -0.09, "C5": -0.05, "C6": -0.27, "C8": -0.08, "C10": -0.11, "C12": -0.12, "O14": -0.94}, "work_function_eV": {"clean": 5.53, "with_it": 4.82}, "d_band_centre_of_the_bonded_atoms_when_clean_eV": -2.01, "largest_move_of_a_slab_atom_Å": 0.15, "wavenumbers_cm-1": "457i 118 131 176 250 288 305 345 361 443 461 495 500 538 593 681 732 755 766 776 797 852 888 921 939 1000 1061 1069 1141 1167 1181 1190 1245 1263 1294 1307 1383 2890 3006 3045 3066 3078", "structure_Å": "C1 0.00 0.00 1.30; H2 0.41 -0.95 1.68; C3 -1.42 0.12 1.50; H4 -1.96 -0.77 1.84; C5 -2.17 1.36 1.61; C6 -3.62 1.46 1.35; H7 -4.72 0.16 1.29; C8 -3.96 2.82 1.74; H9 -4.99 3.17 1.89; C10 -2.79 3.59 2.10; H11 -2.81 4.41 2.82; C12 -1.63 2.66 2.01; H13 -0.80 2.72 2.72; O14 -5.44 -0.70 1.27; Ir(s) -1.19 0.21 -0.67; Ir(s) 1.25 1.06 0.07; Ir(s) -3.33 1.95 -0.70; Ir(s) -3.01 4.53 0.09; Ir(s) -0.81 2.91 0.04; Ir(s) -7.12 -0.58 0.08; Ir(s) -5.00 -2.33 0.07"}}, "run_times": ["a search for a fragment's poses with the learned potential PET-MAD (85 atoms): 628 s on 16 vCPUs (AMD EPYC).", "a search for a step's saddles with the learned potential PET-MAD (86 atoms): 709 s on 16 vCPUs (Intel Xeon).", "rev-vdW-DF2 search for a saddle and its ends in our DFT code, with the learned potential PET-MAD choosing the steps (86 atoms): 1,106 s on 16 vCPUs (AMD EPYC).", "rev-vdW-DF2 relaxation of a slab in our DFT code (72 atoms): 37 s on 16 vCPUs (AMD EPYC).", "rev-vdW-DF2 single point on a slab in our DFT code, with a search for lower electronic states, 3 runs (72 to 86 atoms): 23 to 514 s each on 16 vCPUs (AMD EPYC).", "r²SCAN+rVV10 single point on a slab in our DFT code, with a search for lower electronic states, 2 runs (72 to 86 atoms): 120 to 204 s each on 16 vCPUs (AMD EPYC).", "optB88-vdW single point on a slab in our DFT code, with a search for lower electronic states, 2 runs (72 to 86 atoms): 48 to 124 s each on 16 vCPUs (AMD EPYC, Intel Xeon).", "RPBE single point on a slab in our DFT code, with a search for lower electronic states, 2 runs (72 to 86 atoms): 37 to 40 s each on 16 vCPUs (AMD EPYC).", "searches for saddles and their ends with a learned potential, and not DFT (86 atoms): 19 s on one shared H100.", "rev-vdW-DF2 force constants of an adsorbate by finite differences in our DFT code, 3 runs (86 atoms): 398 to 2,103 s each on 16 vCPUs (AMD EPYC, Intel Xeon)."]}